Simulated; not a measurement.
{"formula": "SmTiGe", "space_group": "P4/nmm", "property": "Bader charges", "method": {"name": "r²SCAN, with Bader's analysis of the density", "program": "our DFT code", "known_error": "In our tests on ten compounds of lanthanides with 4f in the core, our DFT code's charge on the lanthanide was 0.03 to 0.08 e higher than VASP's, and no other element's differed by more."}, "notes": ["A Bader charge is not an oxidation state: in a salt it's usually smaller, and in an alloy it also counts how the atoms share the space.", "Our own script averages the atoms' charges, and gives any maximum of the density on a bond between two like atoms of a non-metal or metalloid to those atoms.", "Electrons between the atoms, as in an electride, count as an atom's unless the density has a maximum there.", "The remaining notes are on the crystal's structure and ground state.", "A real form can lie above another if it is made at high pressure or temperature. DFT can also misrank two forms, as r²SCAN puts rutile above anatase, and hcp Co above bcc.", "Sm is calculated as trivalent, with its 4f electrons held in the core, so their moment and levels are left out. Its PAW file is pslibrary's, regenerated with an added f projector that was set by agreement with VASP.", "r²SCAN can give a metal moments that are too large, or that the real one lacks, and can choose the wrong order."], "caution": "The crystal's structure or ground state is in some doubt; see the notes after the results.", "structure": {"origin_choice": 2, "cell": {"a": 4.078, "c": 7.938}, "sites": [["Sm", "2c", 0.25, 0.25, 0.3498], ["Ti", "2a", 0.75, 0.25, 0], ["Ge", "2c", 0.25, 0.25, 0.7703]], "relaxed_in": "r²SCAN", "starting_structure": "a calculated one from the Materials Project"}, "values": {"mean_charges_e": {"Sm": 1.27, "Ti": 0.85, "Ge": -2.12}, "mean_basin_volumes_Å3": {"Sm": 21.9, "Ti": 14.2, "Ge": 29.9}}, "ground_state": {"method": "r²SCAN", "program": "our DFT code", "energy_above_hull_meV_per_atom": 8, "magnetic_order_without_4f_moments": "ferromagnetic"}, "notes_on_the_results": {"notes": ["The remaining notes are on the crystal's structure and ground state.", "The crystal lies 8 meV per atom above another structure of this formula, a measured one (COD 1521590) in space group I4/mmm.", "A non-collinear magnetic order, of which none was calculated, is likely to be lower."]}, "run_times": {"this_property": ["Our DFT code, r²SCAN single point with Bader charges (6 atoms, 720 k-points, spin-polarised): 55 s on 4 vCPUs (AMD EPYC)."]}}